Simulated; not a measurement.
{"formula": "Rb2KTiOF5", "space_group": "I4mm", "property": "refractive index and optical absorption", "method": {"name": "r²SCAN by independent particles, moved to HSE06's gap, without excitons, local fields, phonons or spin–orbit coupling", "program": "dft", "known_error": "In our tests on 54 crystals with direct gaps over 1.2 eV, it missed the refractive index measured below the gap by 3% on average, while Abbe numbers were about a quarter too high, and absorption near the edge was often only half the measured."}, "notes": ["The onsets share the error of HSE06's gap. In our tests on 35 oxides of early transition metals to which it gave over 4 eV, HSE06's gap was always wider than the measured one, mostly an edge of absorption, by 1.0 eV on average.", "The remaining notes are on the crystal's structure and ground state.", "In a wide-gap oxide of Ti, V, Nb, Ta, Mo or W, the gap in r²SCAN is typically 0 to 15% below the measured edge of absorption, by our tests."], "caution": "Some of these results are doubtful; see the notes after them.", "values": {"refractive_index_at_long_wavelengths": 1.52, "electronic_permittivity": 2.31, "refractive_index_at_589_nm": 1.53, "refractive_index_at_589_nm_by_polarisation": {"across c": 1.49, "along c": 1.61}, "birefringence_at_long_wavelengths": 0.11, "birefringence_at_589_nm": 0.12, "abbe_number": 58, "onset_of_direct_absorption_at_1_per_μm_eV": 6.28, "onset_above_band_gap_eV": 0.09, "onset_of_direct_absorption_at_10_per_μm_eV": 7.03, "direct_absorption_at_589_nm_per_μm": 0, "efficiency_of_an_ideal_solar_cell_0.5_μm_thick_by_direct_absorption_percent": 0.0}, "structure": {"cell": {"a": 6.26, "c": 8.93}, "sites": [["Rb", "4b", 0, 0.5, 0], ["K", "2a", 0, 0, 0.2435], ["Ti", "2a", 0, 0, 0.7596], ["O", "2a", 0, 0, 0.9499], ["F", "2a", 0, 0, 0.5243], ["F", "8c", 0.2169, 0.2169, 0.7342]], "relaxed_in": "r²SCAN", "starting_structure": "a calculated one from the Open Quantum Materials Database"}, "ground_state": {"method": "r²SCAN", "program": "dft", "energy_above_hull_meV_per_atom": 0, "magnetic_order": "none"}, "notes_on_the_results": {"notes": ["Every transition is moved up by 1.52 eV, which makes the least direct gap 6.19 eV, as in HSE06. That is also its band gap.", "The transition across r²SCAN's least direct gap, at Γ, is weak: its Kane energy 2|p|²/m is 0.02 eV, as a mean over polarisations (0.03 across c and 0.00 along c). That is summed over the 2 transitions within about 0.03 eV of the lowest. The first transition at that point whose mean Kane energy is 1 eV or more lies 0.86 eV higher.", "Some polarisation reaches 1 per μm at 6.25 eV, but from 6.39 to 6.99 eV none does, and only at 7.09 eV do they all. By axis, it is first reached at 6.25 eV across c and 7.00 eV along c. In between, the strongest absorption falls back to 0.00 per μm, at 6.84 eV.", "Up to 13 eV, the mean ε₂, smoothed by 0.1 eV, has 6 peaks, of which the lowest in energy and the most prominent are 4.1 at 7.2 eV, 2.0 at 8.3 eV, 2.5 at 9.8 eV and 2.6 at 11.2 eV.", "A weaker band lies below the main absorption, and the onset at 1 per μm may be either's."]}, "run_times": {"this_property": ["HSE06 single point with band energies (10 atoms, 3×3×3 k-mesh, bands at 4 k-points): 10 s on 16 vCPUs (Intel Xeon).", "r²SCAN single point with independent-particle optics (10 atoms, 5×5×5 k-mesh, 81 bands, k·p interpolation between the k-points): 31 s on 4 vCPUs (Intel Xeon).", "r²SCAN single point with independent-particle optics (10 atoms, 5×5×5 k-mesh, 1 k-point for the optics, 27 empty bands): 17 s on 4 vCPUs (AMD EPYC).", "Together these used 5.9 vCPU-minutes."]}}